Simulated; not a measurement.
{"formula": "BaTi10O20", "space_group": "P-1", "property": "electric field gradients and quadrupole couplings", "method": {"name": "r²SCAN+U (U = 1.4 eV on Ti)", "program": "dft", "known_error": "In our tests on 74 crystals, none a known magnet or with a U, 83 quadrupole couplings lay typically 10% from the measured ones, but small ones can be far off, and in four salts with nearly degenerate d orbitals Fe's Mössbauer splittings were mostly 1.6 to 3 times too large."}, "notes": ["The gradients are for atoms at rest. Vzz is the tensor's principal value of largest size. A coupling is the size of eQVzz/h, for the isotope's tabulated quadrupole moment Q (Stone, IAEA, INDC(NDS)-0833, 2021). A site's number counts its element's sites in the structure's order.", "The gradients are those of the magnetic state, whose order, uneven filling of the orbitals or slight distortion can give a site a gradient or an asymmetry that the structure's symmetry forbids. Where it makes a site's atoms differ, the largest is given. An NQR line leaves out the hyperfine field of that order, which would split it.", "The remaining notes are on the crystal's structure and ground state.", "r²SCAN+U can choose the wrong magnetic order, or give one to a crystal that really has none.", "A U can give moments to a compound with one d electron that really has none, as it does the metal SrVO₃, and VO₂, whose ions really pair."], "caution": "Some of these results are doubtful; see the notes after them.", "structure": {"cell": {"a": 8.441, "b": 10.354, "c": 10.372, "alpha": 88.41, "beta": 68.31, "gamma": 67.2}, "sites": [["Ba", "2i", 0.0015, 0.3004, 0.2927], ["Ti", "2i", 0.1788, 0.2141, 0.6827], ["Ti", "2i", 0.1799, 0.8092, 0.2805], ["Ti", "2i", 0.18, 0.6044, 0.0819], ["Ti", "2i", 0.1893, 0.3984, 0.8898], ["Ti", "2i", 0.1898, 1.0009, 0.4856], ["Ti", "2i", 0.4757, 0.4508, 0.2647], ["Ti", "2i", 0.4762, 0.05, 0.8672], ["Ti", "2i", 0.4819, 0.8449, 0.6637], ["Ti", "2i", 0.4913, 0.6403, 0.457], ["Ti", "2i", 0.4927, 0.2476, 0.0659], ["O", "2i", 0.0407, 0.6123, 0.9684], ["O", "2i", 0.0453, 0.0088, 0.3675], ["O", "2i", 0.0422, 0.4077, 0.7626], ["O", "2i", 0.0465, 0.2023, 0.5625], ["O", "2i", 0.0431, 0.8049, 0.1728], ["O", "2i", 0.2946, 0.4006, 0.0346], ["O", "2i", 0.2957, 0.7992, 0.4228], ["O", "2i", 0.3014, -0.0001, 0.6172], ["O", "2i", 0.3044, 0.191, 0.8107], ["O", "2i", 0.2968, 0.6063, 0.221], ["O", "2i", 0.3515, 0.524, 0.4781], ["O", "2i", 0.3547, 0.3112, 0.2664], ["O", "2i", 0.3603, 0.1189, 0.0639], ["O", "2i", 0.3656, 0.7162, 0.6642], ["O", "2i", 0.3657, 0.9173, 0.8623], ["O", "2i", 0.3647, 0.444, 0.7322], ["O", "2i", 0.3653, 0.0459, 0.3329], ["O", "2i", 0.3711, 0.2434, 0.5314], ["O", "2i", 0.368, 0.6458, 0.9383], ["O", "2i", 0.3736, 0.8437, 0.1349]], "relaxed_in": "r²SCAN+U (U = 1.4 eV on Ti)", "starting_structure": "a calculated one from the Materials Project"}, "values": {"sites": {"Ba": {"Vzz_1e21_V_per_m2": 5.77, "asymmetry": 0.23, "isotope": "137Ba", "quadrupole_coupling_size_MHz": 32.9, "highest_NQR_line_MHz": 16.6}, "Ti1": {"Vzz_1e21_V_per_m2": 1.68, "asymmetry": 0.3, "Vzz_axis": "at 47° to its shortest bond (to O)", "isotope": "49Ti", "quadrupole_coupling_size_MHz": 10.1, "highest_NQR_line_MHz": 2.13}, "Ti2": {"Vzz_1e21_V_per_m2": -2.32, "asymmetry": 0.8, "Vzz_axis": "at 41° to its shortest bond (to O)", "isotope": "49Ti", "quadrupole_coupling_size_MHz": 13.8, "highest_NQR_line_MHz": 2.76}, "Ti3": {"Vzz_1e21_V_per_m2": 0.82, "asymmetry": 0.89, "Vzz_axis": "at 81° to its shortest bond (to O)", "isotope": "49Ti", "quadrupole_coupling_size_MHz": 4.87, "highest_NQR_line_MHz": 0.955}, "Ti4": {"Vzz_1e21_V_per_m2": 3.22, "asymmetry": 0.09, "Vzz_axis": "towards a neighbouring O", "isotope": "49Ti", "quadrupole_coupling_size_MHz": 19.2, "highest_NQR_line_MHz": 4.11}, "Ti5": {"Vzz_1e21_V_per_m2": -2.01, "asymmetry": 0.14, "Vzz_axis": "at 44° to its shortest bond (to O)", "isotope": "49Ti", "quadrupole_coupling_size_MHz": 12.0, "highest_NQR_line_MHz": 2.56}, "Ti6": {"Vzz_1e21_V_per_m2": 2.85, "asymmetry": 0.55, "Vzz_axis": "towards a neighbouring O", "isotope": "49Ti", "quadrupole_coupling_size_MHz": 17.0, "highest_NQR_line_MHz": 3.53}, "Ti7": {"Vzz_1e21_V_per_m2": 2.29, "asymmetry": 0.81, "Vzz_axis": "at 73° to its shortest bond (to O)", "isotope": "49Ti", "quadrupole_coupling_size_MHz": 13.7, "highest_NQR_line_MHz": 2.73}, "Ti8": {"Vzz_1e21_V_per_m2": 2.45, "asymmetry": 0.52, "Vzz_axis": "at 39° to its shortest bond (to O)", "isotope": "49Ti", "quadrupole_coupling_size_MHz": 14.6, "highest_NQR_line_MHz": 3.05}, "Ti9": {"Vzz_1e21_V_per_m2": -1.25, "asymmetry": 0.49, "Vzz_axis": "at 16° to its shortest bond (to O)", "isotope": "49Ti", "quadrupole_coupling_size_MHz": 7.47, "highest_NQR_line_MHz": 1.56}, "Ti10": {"Vzz_1e21_V_per_m2": -1.11, "asymmetry": 0.53, "Vzz_axis": "along b", "isotope": "49Ti", "quadrupole_coupling_size_MHz": 6.65, "highest_NQR_line_MHz": 1.38}, "O1": {"Vzz_1e21_V_per_m2": 0.89, "asymmetry": 0.72, "isotope": "17O", "quadrupole_coupling_size_MHz": 0.549, "highest_NQR_line_MHz": 0.152}, "O2": {"Vzz_1e21_V_per_m2": -0.66, "asymmetry": 0.26, "isotope": "17O", "quadrupole_coupling_size_MHz": 0.41, "highest_NQR_line_MHz": 0.121}, "O3": {"Vzz_1e21_V_per_m2": 0.49, "asymmetry": 0.95, "isotope": "17O", "quadrupole_coupling_size_MHz": 0.306, "highest_NQR_line_MHz": 0.082}, "O4": {"Vzz_1e21_V_per_m2": 0.6, "asymmetry": 0.78, "isotope": "17O", "quadrupole_coupling_size_MHz": 0.369, "highest_NQR_line_MHz": 0.101}, "O5": {"Vzz_1e21_V_per_m2": -0.72, "asymmetry": 0.77, "isotope": "17O", "quadrupole_coupling_size_MHz": 0.443, "highest_NQR_line_MHz": 0.122}, "O6": {"Vzz_1e21_V_per_m2": -1.77, "asymmetry": 0.66, "isotope": "17O", "quadrupole_coupling_size_MHz": 1.1, "highest_NQR_line_MHz": 0.307}, "O7": {"Vzz_1e21_V_per_m2": -2.12, "asymmetry": 0.7, "isotope": "17O", "quadrupole_coupling_size_MHz": 1.31, "highest_NQR_line_MHz": 0.365}, "O8": {"Vzz_1e21_V_per_m2": -2.15, "asymmetry": 0.66, "isotope": "17O", "quadrupole_coupling_size_MHz": 1.33, "highest_NQR_line_MHz": 0.373}, "O9": {"Vzz_1e21_V_per_m2": -2.0, "asymmetry": 0.42, "isotope": "17O", "quadrupole_coupling_size_MHz": 1.24, "highest_NQR_line_MHz": 0.36}, "O10": {"Vzz_1e21_V_per_m2": -2.16, "asymmetry": 0.26, "isotope": "17O", "quadrupole_coupling_size_MHz": 1.34, "highest_NQR_line_MHz": 0.395}, "O11": {"Vzz_1e21_V_per_m2": 0.67, "asymmetry": 0.88, "isotope": "17O", "quadrupole_coupling_size_MHz": 0.417, "highest_NQR_line_MHz": 0.113}, "O12": {"Vzz_1e21_V_per_m2": 0.81, "asymmetry": 0.22, "isotope": "17O", "quadrupole_coupling_size_MHz": 0.501, "highest_NQR_line_MHz": 0.149}, "O13": {"Vzz_1e21_V_per_m2": -0.47, "asymmetry": 0.48, "isotope": "17O", "quadrupole_coupling_size_MHz": 0.291, "highest_NQR_line_MHz": 0.084}, "O14": {"Vzz_1e21_V_per_m2": -0.85, "asymmetry": 0.57, "isotope": "17O", "quadrupole_coupling_size_MHz": 0.529, "highest_NQR_line_MHz": 0.15}, "O15": {"Vzz_1e21_V_per_m2": -0.97, "asymmetry": 0.36, "isotope": "17O", "quadrupole_coupling_size_MHz": 0.601, "highest_NQR_line_MHz": 0.176}, "O16": {"Vzz_1e21_V_per_m2": -1.45, "asymmetry": 0.73, "isotope": "17O", "quadrupole_coupling_size_MHz": 0.899, "highest_NQR_line_MHz": 0.249}, "O17": {"Vzz_1e21_V_per_m2": -2.51, "asymmetry": 0.46, "isotope": "17O", "quadrupole_coupling_size_MHz": 1.55, "highest_NQR_line_MHz": 0.449}, "O18": {"Vzz_1e21_V_per_m2": -2.28, "asymmetry": 0.33, "isotope": "17O", "quadrupole_coupling_size_MHz": 1.41, "highest_NQR_line_MHz": 0.414}, "O19": {"Vzz_1e21_V_per_m2": -2.02, "asymmetry": 0.72, "isotope": "17O", "quadrupole_coupling_size_MHz": 1.25, "highest_NQR_line_MHz": 0.346}, "O20": {"Vzz_1e21_V_per_m2": -2.13, "asymmetry": 0.48, "isotope": "17O", "quadrupole_coupling_size_MHz": 1.32, "highest_NQR_line_MHz": 0.379}}}, "ground_state": {"method": "r²SCAN+U", "program": "dft", "energy_above_hull_meV_per_atom": 11, "magnetic_order": "ferromagnetic", "kind_of_order_is_decided_in_this_method": false}, "notes_on_the_results": {"notes": ["Where the asymmetry is near 1, Vzz's sign and axis say little.", "The remaining notes are on the crystal's structure and ground state.", "The magnetic order is undecided, since the lowest states are too close to rank with confidence.", "The gap depends on the order: in r²SCAN+U and on the same k-points, another state, with opposed spins and no net moment, has a gap that is 0.08 eV wider.", "The electrons with a U may settle in several states, and this is the lowest that a search found in this cell."]}, "run_times": {"this_property": ["r²SCAN+U single point with electric field gradients (62 atoms, 72 k-points, spin-polarised): 5.8 min on 16 vCPUs (AMD EPYC)."]}}